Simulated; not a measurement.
{"formula": "LiZrIrSn", "space_group": "F-43m", "property": "relaxed structure and formation energy", "method": {"name": "r²SCAN", "program": "dft", "known_error": "On alloys and other crystals with few anions or none in our tests, it missed measured formation enthalpies by 0.05 eV per atom and volumes by 1.5% on average. Its competing phases and elements may have used any of our builds. Put on one zero, their energies agreed within 0.13 meV per atom in nine of ten, but about one magnetic run in fifty ended in another state."}, "notes": ["A learned potential took the relaxation's first steps, and DFT finished it. No distortion of lower symmetry was looked for, except any that an order of spins or orbitals brings, so the crystal may be unstable against one.", "The values with spin–orbit coupling rest on a further run, with no atom moved. All the others leave it out.", "The hull is built from a list of measured and predicted phases of these elements, in the same method. Most of those were relaxed by a learned potential and then loosely by DFT, which in a few left the potential's cell as it was.", "In our tests the cohesive energies of 22 transition metals missed by 0.4 eV per atom on average, and a compound carries its elements' errors in proportion.", "Our list of phases has no other structure of this formula, so none was compared.", "In an intermetallic compound, boride, carbide or silicide of a transition metal, the gap in r²SCAN can be too wide as well as too narrow."], "values": {"formation_energy_eV_per_atom": -0.851, "energy_above_hull_meV_per_atom": 0, "cohesive_energy_eV_per_atom": 5.26, "band_gap_eV": 1.78, "gap_is_direct": false, "least_direct_gap_eV": 2.23, "density_g_per_cm3": 10.09, "volume_Å3_per_atom": 16.84, "magnetic_order": "none", "formation_energy_with_spin_orbit_eV_per_atom": -0.844, "band_gap_with_spin_orbit_eV": 1.74, "least_direct_gap_with_spin_orbit_eV": 2.17, "dimensions_of_bonding": 3, "is_polar": false, "nearest_neighbours_Å": {"Li–Sn": 2.8, "Li–Zr": 2.8, "Zr–Ir": 2.8}, "neighbours": {"Li": "4 Zr at 2.80 Å, 4 Sn at 2.80 Å and 6 Ir at 3.23 Å", "Zr": "4 Ir at 2.80 Å, 4 Li at 2.80 Å and 6 Sn at 3.23 Å", "Ir": "4 Zr at 2.80 Å, 4 Sn at 2.80 Å and 6 Li at 3.23 Å", "Sn": "4 Li at 2.80 Å, 4 Ir at 2.80 Å and 6 Zr at 3.23 Å"}, "lowest_mixture_of_other_formulas": [{"formula": "ZrIrSn", "space_group": "P-62c", "share_of_atoms": 0.469, "formation_energy_eV_per_atom": -0.832, "structure_is_from": "the Materials Project"}, {"formula": "Li8Sn3", "space_group": "R-3m", "share_of_atoms": 0.344, "formation_energy_eV_per_atom": -0.439, "structure_is_by_analogy": true}, {"formula": "ZrIr", "space_group": "Cmcm", "share_of_atoms": 0.188, "formation_energy_eV_per_atom": -0.972, "structure_is_from": "the Materials Project"}], "energy_above_that_mixture_meV_per_atom": -128}, "structure": {"cell": {"a": 6.458}, "sites": [["Li", "4a", 0, 0, 0], ["Zr", "4c", 0.25, 0.25, 0.25], ["Ir", "4b", 0.5, 0.5, 0.5], ["Sn", "4d", 0.75, 0.75, 0.75]], "relaxed_in": "r²SCAN", "before_relaxation": {"source": "a calculated one from the Open Quantum Materials Database", "space_group": "F-43m", "cell": {"a": 6.485}, "sites": [["Li", "4a", 0, 0, 0], ["Zr", "4c", 0.25, 0.25, 0.25], ["Ir", "4b", 0.5, 0.5, 0.5], ["Sn", "4d", 0.75, 0.75, 0.75]]}}, "notes_on_the_results": {"notes": ["The formation energy is relative to bcc Li, ω-Zr (lower in r²SCAN than its usual form), fcc Ir and grey Sn.", "The relaxed crystal is itself among the listed phases, one from Alexandria.", "No moments survive from a start with parallel spins.", "The band gap is indirect, from L to X. The least direct gap lies at W."]}, "run_times": {"relaxation_and_ground_state": ["The learned potential PET-MAD, first guess at the structure, which DFT may not use (4 atoms): 17 s on 4 vCPUs (Intel Xeon).", "r²SCAN single point, 3 runs (4 atoms): from 2 s (5×5×5 k-mesh) to 8 s (8×8×8 k-mesh) on 4 vCPUs (AMD EPYC), summing to 13 s.", "r²SCAN relaxation (4 atoms, 5×5×5 k-mesh, 4 steps): 6 s on 4 vCPUs (AMD EPYC).", "r²SCAN single point with band energies, 3 runs (4 atoms, 5×5×5 k-mesh): from 5 s (bands at 10 k-points) to 8 s (bands at 47 k-points) on 4 vCPUs (AMD EPYC), summing to 19 s.", "r²SCAN+SOC single point with band energies (4 atoms, 5×5×5 k-mesh, bands at 10 k-points): 8 s on 4 vCPUs (AMD EPYC).", "Together these used 4.2 vCPU-minutes."]}}